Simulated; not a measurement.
{"formula": "ZnBr2", "space_group": "I4_1/acd", "property": "point defect", "of": {"defect": "interstitial Li"}, "method": {"name": "DD-RSH-CAM supercell at one k-point, with the atoms held where r²SCAN+rVV10 left them after a search in PBEsol, and corrected for its size", "program": "VASP 6.6.1, with our DFT code for the band gap and the permittivities, and pydefect 0.10.1 for the correction"}, "notes": ["Charges from +1 to −1 were calculated, in a supercell of 48 atoms whose images lie 11.2 Å apart. There, at one mean-value k-point, away from Γ, VASP relaxed nine defect structures with PBEsol, and then, with r²SCAN+rVV10, the best at each charge that the defect held. A relaxation stops, often at its first step in the second functional, once it is predicted to gain under 4 meV more in the first or 8 meV in the second, and that gain is counted. One that runs out of steps may have up to 50 meV left. The size correction (after Kumagai and Oba) uses a static permittivity of 4.9 to 5.4 by axis.", "VASP then ran DD-RSH-CAM on four of the defect's structures and on the perfect cell, with the atoms held. Those are the states that were stable in r²SCAN or might become so, and the hybrid hasn't tested any other charge. The valence-band top is the perfect cell's highest level, moved by r²SCAN's step from its k-point to the true top, and the gap of 6.2 eV is DD-RSH-CAM's by our DFT code. DD-RSH-CAM's share of exact exchange falls from 100% at short range to 29% at long range, which is the inverse of the crystal's electronic permittivity, and is half way between at 0.4 Å.", "Only its likeliest places were calculated, so a lower one may have been missed. Only the nearest neighbours are listed, so longer bonds may be left out.", "The remaining notes are on the crystal's structure and ground state.", "The gap of a halide in r²SCAN+rVV10 is typically 25 to 35% too narrow, by our tests."], "caution": "Some of these results are doubtful; see the notes after them.", "structure": {"origin_choice": 2, "cell": {"a": 11.204, "c": 21.837}, "sites": [["Zn", "32g", 0.1159, 0.1244, 0.3128], ["Br", "16d", 0, 0.25, 0.0042], ["Br", "16e", 0.2429, 0, 0.25], ["Br", "32g", 0.0082, -0.0015, 0.8755]], "relaxed_in": "r²SCAN+rVV10", "starting_structure": "a measured one from the Crystallography Open Database"}, "values": {"host_band_gap_eV": 6.15, "stable_charges": [1, 0], "further_charges_may_be_stable": true, "transition_levels": [{"charges": "+1/0", "above_valence_band_eV": 5.51, "below_conduction_band_eV": 0.64}]}, "ground_state": {"method": "r²SCAN+rVV10", "program": "our DFT code", "energy_above_hull_meV_per_atom": 0, "magnetic_order": "none"}, "notes_on_the_results": {"notes": ["As the Fermi level rises through the gap, the defect's charge goes from +1 to 0. (+1/0) lies 5.51 eV above the valence-band top and 0.64 eV below the conduction-band bottom. No negative state was found to be stable in the gap (but no starting structure put a second electron into the first one's distortion).", "Counting from the valence-band top, the study from r²SCAN+rVV10's energies, in HSE06's gap of 4.5 eV, has (+1/0) at 3.98 eV. That puts (+1/0) 0.53 eV below HSE06's conduction-band bottom. That study's energy at a charge of 0 isn't plain r²SCAN's, whose self-interaction tends to spread a carrier. The trapped electron's energy is taken from its orbital, as calculated in the same structure without that carrier. Not all of that study's levels are settled.", "At a charge of +1, it has 6 Br at 2.67 to 2.84 Å. At a charge of 0, with one unpaired electron and 41% of the atoms' spin on one Zn, it has 6 Br at 2.59 to 2.92 Å.", "With self-interaction taken out, the study in r²SCAN traps an electron 0.53 eV from the conduction-band bottom, at a charge of 0. Methods can differ by half an eV or more on such a carrier, even on one structure.", "Another form of this crystal is 1 meV per atom lower, so this one may be unstable to a distortion that this supercell can't hold."], "on_the_method": {"known_error": "This sort of defect wasn't checked systematically, but donors' levels deeper than 0.1 eV were 0.4 eV from measured ones on average, and anion vacancies' 0.2 eV."}}, "run_times": {"this_property": ["Our DFT code, r²SCAN DFPT permittivity and Born charges with their ground state (48 atoms, 2×2×2 k-mesh, further k-points of its own for the field's response): 49 s on 16 vCPUs (AMD EPYC).", "Our DFT code, RPA@r²SCAN dielectric matrix at one q-point with its ground state (48 atoms, 1 k-point, 5,718 empty bands, 100 eV screening cutoff): 32 min on 16 vCPUs (Intel Xeon).", "Our DFT code, DD-RSH-CAM single point (48 atoms, 9 k-points): 6.7 min on 32 vCPUs (Intel Xeon).", "Our DFT code, r²SCAN single point (48 atoms, 2×2×2 k-mesh): 24 s on 4 vCPUs (AMD EPYC).", "Our DFT code, r²SCAN single point (48 atoms, 32 k-points): 14 s on 16 vCPUs (AMD EPYC).", "Our DFT code, r²SCAN single point with band energies, 3 runs (48 atoms): from 7 s (2×2×2 k-mesh, bands at 3 k-points) to 24 s (2×2×2 k-mesh, bands at 20 k-points) on 16 vCPUs (AMD EPYC), summing to 40 s.", "Our DFT code, HSE06 single point (48 atoms, 9 k-points): 2.9 min on 32 vCPUs (Intel Xeon).", "Our DFT code, r²SCAN DFPT Γ-point phonons, permittivity and Born charges with their ground state (48 atoms, 2×2×2 k-mesh, further k-points of its own for the field's response): 82 s on 16 vCPUs (AMD EPYC).", "pydefect, finite-size charge corrections, 16 runs: 1 to 3 s each on 4 vCPUs, summing to 32 s.", "Its runs, timed or not, include those on the perfect crystal, and the semilocal search for the defect's structures."]}}